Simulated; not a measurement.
{"formula": "Fr2NaAmI6", "space_group": "Fm-3m", "property": "orbital make-up of the electronic states", "method": {"name": "r²SCAN+rVV10, with Löwdin's projections of the states", "program": "our DFT code", "known_error": "In our tests on 61 crystals, our DFT code and VASP agreed within 0.05 eV on a centre and 1 point on a share nine times in ten, but another choice of orbitals often changes a share by 10 to 60% of itself, and typically moves a centre by 0.1 eV, or by 0.3 for an early metal's d and 0.7 for a metal's p."}, "notes": ["Our DFT code projects the states on free atoms' orbitals, made orthogonal by Löwdin's method, and our own script averages over energy, so counts and shares are approximate.", "A shell's centre is the mean energy of the middle 80% of its filled states, over all its element's atoms, and its marks are the means around their 10% and 90% points. Its count includes its share of the bonds, so a formally empty shell has one too.", "Energies are from the valence-band top, and states are counted down to −12 eV, or −17 for Am 6d and I 5p. A shell may have gaps between its marks, so its centre is a mean and needn't be a level. Weight in a distant band can pull a mark far out, and the centre too.", "In reality the 5f states of Am are much changed by spin–orbit coupling and by correlation, which are left out, so their figures are only a rough guide.", "The shares of the highest filled and the lowest empty state are means over any states that are degenerate with them. Those within 0.3 eV can differ, since a flatter band nearby can outweigh that state.", "The rest of the states lies in shells that aren't named, such as most elements' outer s, or in no orbital, as between the atoms. Most metals' empty p shells aren't projected on, so their neighbours' counts and shares take in part of that weight.", "The d shell of Am is wide enough to take in part of the neighbours' states, so its weight in the filled states can be too high.", "These states are calculated without spin–orbit coupling, which would split I 5p.", "The remaining notes are on the crystal's structure and ground state.", "Nearly all the compounds of Am and Fr from which the hull is built are copies of like elements' compounds, so a missing competing phase is likelier than usual.", "A partly filled 5f shell has several states in r²SCAN, and a calculation can end in one that is up to 0.1 eV per atom above the lowest, with another gap and another ranking of the magnetic orders. In our tests against measurement, r²SCAN bound trivalent americium too weakly, by about 0.8 eV for each Am atom, and tetravalent by 0.4. So it can make americium divalent where it really isn't.", "The ground state's moments on americium are the spins alone, without the orbital moments that spin–orbit coupling brings. In trivalent americium, the usual kind, the orbital moment cancels the spin, so americium may really have no moment.", "r²SCAN puts the filled 5f levels of americium too high and the empty ones too low, so the real gap may be much wider than r²SCAN's, as it was by 1.5 to 2 eV in our tests of three dioxides.", "r²SCAN+rVV10 can choose the wrong magnetic order, or give one to a crystal that really has none."], "caution": "The crystal's structure or ground state is in some doubt; see the notes after the results.", "structure": {"cell": {"a": 12.243}, "sites": [["Fr", "8c", 0.25, 0.25, 0.25], ["Na", "4a", 0, 0, 0], ["Am", "4b", 0.5, 0.5, 0.5], ["I", "24e", 0.2503, 0, 0]], "relaxed_in": "r²SCAN+rVV10", "starting_structure": "a guess, made by putting other elements into another crystal's structure, with its cell estimated from like compounds, by learned potentials and a fit to DFT's volumes"}, "values": {"filled_shells": {"Am 6d": {"electrons_per_atom": 2.1, "centre_eV": null, "lower_mark_eV": null, "upper_mark_eV": -1.5}, "Am 5f": {"electrons_per_atom": 6.4, "centre_eV": -0.88, "lower_mark_eV": -1.7, "upper_mark_eV": -0.2}, "I 5p": {"electrons_per_atom": 5.4, "centre_eV": -1.54, "lower_mark_eV": -2.6, "upper_mark_eV": -0.6}}, "shares_within_0.3_eV_of_the_valence_band_top_percent": {"Am 5f": 57, "I 5p": 42, "the rest": 2}, "shares_within_0.3_eV_of_the_conduction_band_bottom_percent": {"Am 5f": 75, "I 5p": 23, "the rest": 1}, "shares_of_the_highest_filled_state_percent": {"I 5p": 56, "Am 5f": 43, "the rest": 1}, "shares_of_the_lowest_empty_state_percent": {"Am 5f": 89, "I 5p": 8, "the rest": 3}, "other_spins_edge_below_the_valence_band_top_eV": 0.41, "other_spins_edge_above_the_conduction_band_bottom_eV": 2.84, "top_and_bottom_have_opposite_spins": false}, "ground_state": {"method": "r²SCAN+rVV10", "program": "our DFT code", "energy_above_hull_meV_per_atom": 5, "magnetic_order": "ferromagnetic", "kind_of_order_is_decided_in_this_method": false}, "notes_on_the_results": {"notes": ["Part of Am 6d lies far down, among the s bands, which pull its lower mark down to −11.7 eV, and can pull its centre too, which comes out at −3.73 eV, so neither is given as a value.", "The remaining notes are on the crystal's structure and ground state.", "The magnetic order is undecided, since the lowest states are too close to rank with confidence. The spins lie 8.6 Å or more apart and hardly couple, so they would be paramagnetic at all but the lowest temperatures.", "A distortion to a lower symmetry strains the crystal by up to 1.4% and shifts atoms by up to 0.02 Å, which is averaged out in the structure that is given."]}, "run_times": {"this_property": ["Our DFT code, r²SCAN+rVV10 single point with density of states (10 atoms, 4×4×4 k-mesh, 8×8×8 k-mesh for the density of states, spin-polarised): 88 s on 16 vCPUs (Intel Xeon)."]}}